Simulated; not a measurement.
{"material": "amorphous As₄₈Si₈Se₂₆Te₁₈", "nominal_atomic_percent": {"As": 48.0, "Se": 26.0, "Si": 8.0, "Te": 18.0}, "how_its_cells_were_made": "A learned potential (a NEP) cooled 6 melts of about 100 atoms (starting temperature 1200 K) at 0.7 K/ps, under 0.3 GPa, and another, PET-MAD, annealed them. VASP, in r²SCAN+rVV10 without spin, then relaxed each glass's atoms and volume at 0 K. The melts were cooled under a load, which was chosen to bring six trial glasses near their measured densities. So fast a quench leaves more disorder than a real glass has, and the composition may really crystallise or unmix.", "cell": "Number 1 of 6. One cell's values scatter about the glass's.", "atoms_in_the_cell": {"As": 48, "Se": 26, "Si": 8, "Te": 18}, "structure": {"method": "A learned potential's quench, last relaxed in r²SCAN+rVV10 by our DFT code.", "cubic_cell_side_angstrom": 14.388, "positions_angstrom": {"As": [[8.7, 5.14, 6.64], [3.32, 11.25, 5.74], [12.77, 5.22, 12.71], [1.98, 6.05, 8.18], [9.94, 12.5, 3.32], [1.53, 1.46, 2.03], [10.88, 12.32, 13.08], [7.67, 13.43, 3.71], [1.33, 3.11, 13.39], [2.24, 6.29, 12.38], [2.27, 12.83, 11.46], [10.84, 2.01, 7.59], [13.75, 6.18, 0.43], [7.87, 6.86, 3.41], [2.74, 5.11, 6.02], [4.89, 10.92, 10.09], [12.75, 5.38, 8.15], [5.87, 13.86, 7.48], [12.45, 12.09, 11.19], [1.68, 5.33, 0.13], [1.9, 11.54, 7.81], [8.09, 6.04, 1.07], [10.39, 0.45, 5.66], [1.18, 3.58, 10.88], [6.54, 2.06, 13.38], [4.13, 13.02, 8.93], [5.77, 11.64, 6.29], [9.75, 4.38, 9.73], [3.81, 7.72, 7.95], [6.27, 5.48, 6.95], [13.34, 3.99, 1.53], [9.26, 10.46, 2.02], [5.54, 11.29, 2.74], [12.89, 12.68, 7.56], [11.27, 9.03, 2.72], [14.38, 6.9, 6.97], [8.62, 3.05, 7.96], [5.71, 3.89, 5.07], [3.25, 13.93, 2.38], [2.89, 9.74, 9.11], [0.44, 5.47, 4.98], [3.84, 0.29, 10.7], [8.0, 0.92, 5.31], [0.17, 5.82, 11.12], [13.3, 2.98, 13.64], [9.07, 6.5, 8.69], [13.63, 10.32, 4.66], [2.52, 8.7, 12.8]], "Se": [[8.27, 4.15, 11.63], [12.85, 10.83, 2.33], [11.5, 1.42, 2.85], [11.53, 9.23, 5.13], [2.86, 3.26, 2.96], [0.29, 14.3, 8.24], [11.27, 7.29, 8.13], [1.3, 12.43, 2.52], [7.76, 10.22, 11.86], [6.61, 12.03, 0.74], [11.5, 14.15, 10.31], [5.59, 1.39, 1.16], [6.01, 7.16, 10.81], [13.33, 2.83, 10.24], [11.0, 10.47, 10.03], [2.56, 2.82, 6.84], [6.98, 7.95, 0.1], [13.14, 12.7, 5.2], [10.37, 6.47, 0.75], [12.29, 13.47, 0.23], [9.71, 7.29, 11.81], [0.42, 1.19, 4.14], [3.93, 0.11, 4.63], [8.96, 0.43, 0.22], [11.18, 9.98, 13.7], [5.45, 4.08, 8.89]], "Si": [[2.22, 11.06, 0.93], [2.48, 1.91, 4.77], [7.21, 14.17, 1.51], [10.62, 14.13, 1.67], [6.23, 4.86, 10.89], [7.57, 7.97, 12.29], [13.63, 0.59, 10.16], [9.96, 9.55, 11.83]], "Te": [[6.14, 14.31, 11.87], [4.71, 3.83, 12.68], [3.45, 8.68, 5.52], [5.41, 5.97, 3.5], [0.36, 14.34, 12.36], [0.97, 9.45, 10.83], [0.52, 9.47, 0.02], [10.74, 3.89, 1.66], [7.55, 9.55, 3.81], [3.64, 12.38, 13.64], [6.46, 10.04, 8.2], [8.0, 3.16, 3.96], [0.69, 7.31, 3.25], [3.91, 9.42, 1.9], [8.03, 13.67, 8.97], [12.17, 3.75, 6.12], [9.53, 12.63, 6.91], [13.96, 10.18, 7.74]]}}, "density": {"method": "The volume that VASP's r²SCAN+rVV10 gave after the learned potential's quench.", "known_error": "It was about 4% under the measured density in 32 chalcogenide glasses and films.", "g_per_cm3": 4.56}, "thermal_conductivity": {"method": "Calculated by the harmonic theory of Allen and Feldman, in r²SCAN+rVV10 without spin, by our plane-wave PAW DFT code. That relaxed the cell's atoms again at its volume, to 0.003 eV/Å, and found its force constants by perturbation theory, at 300 eV and Γ. They were interpolated to 4×4×4 wavevectors. The long-ranged forces of the Born charges are left out in this cell, where the filled and empty levels at that k-point, which may be a defect's, lie within 0.5 eV, and the levels there are smeared by 0.05 eV. A mode's diffusivity sums its couplings to the others by the heat flux, and we gave that sum's delta function a Gaussian's standard deviation of 0.42 meV, which is four spacings of the lower half of the modes. The modes have Bose–Einstein statistics, and the structure is frozen at every temperature. Anharmonicity, the long free paths of sound waves, any electrons' heat and a film's interfaces are left out.", "known_error": "It usually reads low, and it failed its check on changes. For about 35 chalcogenide glasses and films at room temperature, it gave a median of about 0.75 of the measured value, and 0.6 to 1.15 for eight in ten. Most bulk selenides read about 0.7, as did Ge₂Sb₂Te₅, the best-measured film, while one laboratory's films and two Te-rich glasses mostly read high. It followed the changes among bulk Ge–Ga–Se glasses, but among like tellurides it did worse than assuming none. Other temperatures are unchecked, and many such glasses soften or crystallise below 600 K.", "at_300_k_w_per_m_k": 0.14, "along_x_y_and_z_at_300_k_w_per_m_k": [0.12, 0.161, 0.14], "by_temperature_w_per_m_k": {"100 K": 0.129, "150 K": 0.135, "200 K": 0.138, "250 K": 0.139, "300 K": 0.14, "400 K": 0.141, "500 K": 0.141, "600 K": 0.141}}, "run_times": ["r²SCAN+rVV10 relaxation, perturbation theory and Allen–Feldman sums in our DFT code (100 atoms): 902 s on 16 vCPUs (AMD EPYC)."]}